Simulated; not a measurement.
{"formula": "TlCu2Te2", "space_group": "I4/mmm", "property": "orbital make-up of the electronic states", "method": {"name": "r²SCAN, with Löwdin's projections of the states", "program": "our DFT code", "known_error": "In our tests on 61 crystals, our DFT code and VASP agreed within 0.05 eV on a centre and 1 point on a share nine times in ten, but another choice of orbitals often changes a share by 10 to 60% of itself, and typically moves a centre by 0.1 eV, or by 0.3 for an early metal's d and 0.7 for a metal's p."}, "notes": ["Our DFT code projects the states on free atoms' orbitals, made orthogonal by Löwdin's method, and our own script averages over energy, so counts and shares are approximate.", "A shell's centre is the mean energy of the middle 80% of its filled states, over all its element's atoms, and its marks are the means around their 10% and 90% points. Its count includes its share of the bonds, so a formally empty shell has one too.", "Energies are from the Fermi level, and states are counted down to −12 eV, or −17 for Tl 6s, Tl 6p, Te 5s and Te 5p. A shell may have gaps between its marks, so its centre is a mean and needn't be a level. Weight in a distant band can pull a mark far out, and the centre too.", "Densities of states are of both spins, and are converged to about 5%, except beside narrow peaks and in dips. Those at the Fermi level are averaged over about 0.1 eV, so beside a steep edge they take in its tail.", "The rest of the states lies in shells that aren't named, such as most elements' outer s, or in no orbital, as between the atoms. Most metals' empty p shells aren't projected on, so their neighbours' counts and shares take in part of that weight.", "These states are calculated without spin–orbit coupling, which would split Te 5p and Tl 6p."], "structure": {"cell": {"a": 4.013, "c": 15.53}, "sites": [["Tl", "2a", 0, 0, 0], ["Cu", "4d", 0, 0.5, 0.25], ["Te", "4e", 0, 0, 0.3578]], "relaxed_in": "r²SCAN", "starting_structure": "a calculated one from the Materials Project"}, "values": {"filled_shells": {"Tl 6s": {"electrons_per_atom": 1.9, "centre_eV": -5.55, "lower_mark_eV": -6.8, "upper_mark_eV": -2.8}, "Tl 6p": {"electrons_per_atom": 1.0, "centre_eV": null, "lower_mark_eV": null, "upper_mark_eV": -0.9}, "Cu 3d": {"electrons_per_atom": 9.8, "centre_eV": -2.71, "lower_mark_eV": -3.8, "upper_mark_eV": -1.4}, "Te 5s": {"electrons_per_atom": 1.8, "centre_eV": -11.53, "lower_mark_eV": -12.3, "upper_mark_eV": -7.2}, "Te 5p": {"electrons_per_atom": 4.6, "centre_eV": -3.04, "lower_mark_eV": -5.5, "upper_mark_eV": -0.6}}, "states_at_the_fermi_level_per_eV_per_atom": 0.33, "mean_states_per_eV_per_atom_in_ranges_from_the_fermi_level": {"−1.5 to 0 eV": 0.77, "−0.3 to 0 eV": 0.36, "0 to 0.3 eV": 0.33, "0 to 1.5 eV": 0.19}, "shares_at_the_fermi_level_percent": {"Te 5p": 63, "Cu 3d": 26, "Tl 6p": 4, "Tl 6s": 2, "Te 5s": 1, "the rest": 3}, "states_at_the_fermi_level_per_eV_per_atom_of_its_element": {"Tl 6s": 0.036, "Tl 6p": 0.074, "Cu 3d": 0.21, "Te 5s": 0.012, "Te 5p": 0.52}}, "ground_state": {"method": "r²SCAN", "program": "our DFT code", "energy_above_hull_meV_per_atom": 0, "magnetic_order": "none"}, "notes_on_the_results": {"notes": ["Part of Tl 6p lies far down, among the s bands, which pull its lower mark down to −11.8 eV, and can pull its centre too, which comes out at −4.59 eV, so neither is given as a value.", "Within 1.5 eV of the Fermi level the density of states, per eV and atom and averaged over about 0.1 eV, is highest (1.30) at −1.40 eV. It stays above half of that from −1.63 to −0.53 eV, which reaches beyond those 1.5 eV. Within 1.5 eV of the Fermi level it is lowest (0.038) at +0.75 eV."]}, "run_times": {"this_property": ["Our DFT code, r²SCAN single point with density of states (5 atoms, 9×9×9 k-mesh, 17×17×17 k-mesh for the density of states): 12 s on 16 vCPUs (AMD EPYC)."]}}